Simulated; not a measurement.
{"series": "AlN with n Ca on cation sites and n Si on cation sites, in a cell of 48 formula units, as a film at +2% strain", "what_changes": "the number n", "about": "These values are gathered from the members' own records, and the series may have further members that aren't given here. A pair of members is compared in the methods that have both. The methods disagree on it if two put it in opposite orders, each by more than any stated margin, and it's otherwise too close to tell if one is within that margin. Signs are counted likewise. A percentage is null where the mean size is within the margin. Agreement between methods doesn't show that they're right.", "quantities": [{"quantity": "the wurtzite phase's gap, in eV", "methods_and_checks": ["DFT, from structures that the learned potential PET-MAD proposed. Each semilocal functional has its own relaxations, and any other method is a single point on those of r²SCAN+rVV10. A film is a bulk cell, strained from its own composition's stress-free wurtzite phase. The gap counts a defect's level. The nearest checks against measurements follow. The HSE06 gap, against AlScN, AlBN, AlYN and ZnMgO films: 12% off on 13 values (mark 10%); the changes are 39% off; 7 of 8 go the right way. This missed our marks."], "members": [{"member": "n = 0 (Al48N48)", "r²SCAN+rVV10": 4.47, "r²SCAN": 4.48, "PBEsol": 3.7, "LDA": 4.0, "HSE06": 5.2, "G₀W₀@r²SCAN": 5.96}, {"member": "n = 4 (Al40Ca4Si4N48)", "r²SCAN+rVV10": 3.42, "r²SCAN": 3.42, "PBEsol": 2.8, "LDA": 3.02, "HSE06": 4.2}, {"member": "n = 8 (Al32Ca8Si8N48)", "r²SCAN+rVV10": 2.74, "r²SCAN": 2.74, "PBEsol": 2.2, "LDA": 2.4, "HSE06": 3.5}], "agreement": {"margin": 0.03, "all methods": {"on_each_member's_sign": {"agree": 3, "disagree": 0}, "on_each_pair's_order": {"agree": 3, "disagree": 0}}, "r²SCAN against r²SCAN+rVV10": {"on_each_member's_sign": {"agree": 3, "disagree": 0}, "on_each_pair's_order": {"agree": 3, "disagree": 0}, "mean_difference": 0.00333, "mean_absolute_difference_as_percent_of_the_mean_size": 0.1, "mean_absolute_difference_in_changes_between_members_as_percent_of_their_mean_size": 0.6}, "PBEsol against r²SCAN+rVV10": {"on_each_member's_sign": {"agree": 3, "disagree": 0}, "on_each_pair's_order": {"agree": 3, "disagree": 0}, "mean_difference": -0.643, "mean_absolute_difference_as_percent_of_the_mean_size": 18.2, "mean_absolute_difference_in_changes_between_members_as_percent_of_their_mean_size": 13.3}, "LDA against r²SCAN+rVV10": {"on_each_member's_sign": {"agree": 3, "disagree": 0}, "on_each_pair's_order": {"agree": 3, "disagree": 0}, "mean_difference": -0.403, "mean_absolute_difference_as_percent_of_the_mean_size": 11.4, "mean_absolute_difference_in_changes_between_members_as_percent_of_their_mean_size": 7.5}, "HSE06 against r²SCAN+rVV10": {"on_each_member's_sign": {"agree": 3, "disagree": 0}, "on_each_pair's_order": {"agree": 3, "disagree": 0}, "mean_difference": 0.757, "mean_absolute_difference_as_percent_of_the_mean_size": 21.4, "mean_absolute_difference_in_changes_between_members_as_percent_of_their_mean_size": 2.9}}}, {"quantity": "the barrier to uniform reversal by the layered hexagonal structure, in meV per formula unit", "methods_and_checks": ["DFT, from structures that the learned potential PET-MAD proposed. Each semilocal functional has its own relaxations, and any other method is a single point on those of r²SCAN+rVV10. A film is a bulk cell, strained from its own composition's stress-free wurtzite phase. A barrier is its top over the starting state, so it leaves out the larger climb from any lower structure on the way. Barriers have no measured values. The nearest checks against measurements follow, for r²SCAN+rVV10. The steepest slope of a uniform reversal's energy against its polarisation, in stress-free cells, against alloy films' coercive fields: 4.0 times as large on 9 values (mark 50%). This missed our marks. In clamped AlScN it's 6 times. Films switch by nuclei and moving walls. That slope's relative changes, against those of coercive fields: the changes are 39% off; 12 of 14 go the right way. This met our marks."], "members": [{"member": "n = 0 (Al48N48)", "r²SCAN+rVV10": 282.4, "r²SCAN": 290.3, "PBEsol": 250.1, "LDA": 252.0, "HSE06": 280.7, "RPA@r²SCAN": 287.3}, {"member": "n = 4 (Al40Ca4Si4N48)", "r²SCAN+rVV10": 320.7, "r²SCAN": 328.4, "PBEsol": 276.7, "LDA": 277.1, "HSE06": 318.7}, {"member": "n = 8 (Al32Ca8Si8N48)", "r²SCAN+rVV10": 367.8, "r²SCAN": 373.9, "PBEsol": 319.1, "LDA": 319.6, "HSE06": 368.8}], "agreement": {"margin": 2.0, "all methods": {"on_each_member's_sign": {"agree": 3, "disagree": 0}, "on_each_pair's_order": {"agree": 3, "disagree": 0}}, "r²SCAN against r²SCAN+rVV10": {"on_each_member's_sign": {"agree": 3, "disagree": 0}, "on_each_pair's_order": {"agree": 3, "disagree": 0}, "mean_difference": 7.23, "mean_absolute_difference_as_percent_of_the_mean_size": 2.2, "mean_absolute_difference_in_changes_between_members_as_percent_of_their_mean_size": 2.1}, "PBEsol against r²SCAN+rVV10": {"on_each_member's_sign": {"agree": 3, "disagree": 0}, "on_each_pair's_order": {"agree": 3, "disagree": 0}, "mean_difference": -41.7, "mean_absolute_difference_as_percent_of_the_mean_size": 12.9, "mean_absolute_difference_in_changes_between_members_as_percent_of_their_mean_size": 19.2}, "LDA against r²SCAN+rVV10": {"on_each_member's_sign": {"agree": 3, "disagree": 0}, "on_each_pair's_order": {"agree": 3, "disagree": 0}, "mean_difference": -40.7, "mean_absolute_difference_as_percent_of_the_mean_size": 12.6, "mean_absolute_difference_in_changes_between_members_as_percent_of_their_mean_size": 20.8}, "HSE06 against r²SCAN+rVV10": {"on_each_member's_sign": {"agree": 3, "disagree": 0}, "on_each_pair's_order": {"agree": 3, "disagree": 0}, "mean_difference": -0.9, "mean_absolute_difference_as_percent_of_the_mean_size": 0.5, "mean_absolute_difference_in_changes_between_members_as_percent_of_their_mean_size": 3.5}}}, {"quantity": "the barrier on the lowest free path found, in meV per formula unit", "methods_and_checks": ["DFT, from structures that the learned potential PET-MAD proposed. Each semilocal functional has its own relaxations, and any other method is a single point on those of r²SCAN+rVV10. A film is a bulk cell, strained from its own composition's stress-free wurtzite phase. A barrier is its top over the starting state, so it leaves out the larger climb from any lower structure on the way. On a free path the rows of atoms needn't reverse in step, so its barrier depends on the cell's size. The main method is r²SCAN+rVV10. The other methods have only the saddle that is highest in the main one. Barriers have no measured values. The nearest checks against measurements follow, for r²SCAN+rVV10. The steepest slope of a uniform reversal's energy against its polarisation, in stress-free cells, against alloy films' coercive fields: 4.0 times as large on 9 values (mark 50%). This missed our marks. In clamped AlScN it's 6 times. Films switch by nuclei and moving walls. That slope's relative changes, against those of coercive fields: the changes are 39% off; 12 of 14 go the right way. This met our marks."], "members": [{"member": "n = 0 (Al48N48)", "r²SCAN+rVV10": 86.8, "r²SCAN": 83.9, "PBEsol": 84.0, "LDA": 87.0, "HSE06": 84.4}, {"member": "n = 4 (Al40Ca4Si4N48)", "r²SCAN+rVV10": 73.3, "r²SCAN": 71.0, "PBEsol": 69.5, "LDA": 71.9, "HSE06": 70.7}, {"member": "n = 8 (Al32Ca8Si8N48)", "r²SCAN+rVV10": 65.6, "r²SCAN": 65.7, "PBEsol": 61.2, "LDA": 61.4, "HSE06": 66.5}], "agreement": {"margin": 2.0, "all methods": {"on_each_member's_sign": {"agree": 3, "disagree": 0}, "on_each_pair's_order": {"agree": 3, "disagree": 0}}, "r²SCAN against r²SCAN+rVV10": {"on_each_member's_sign": {"agree": 3, "disagree": 0}, "on_each_pair's_order": {"agree": 3, "disagree": 0}, "mean_difference": -1.7, "mean_absolute_difference_as_percent_of_the_mean_size": 2.3, "mean_absolute_difference_in_changes_between_members_as_percent_of_their_mean_size": 14.2}, "PBEsol against r²SCAN+rVV10": {"on_each_member's_sign": {"agree": 3, "disagree": 0}, "on_each_pair's_order": {"agree": 3, "disagree": 0}, "mean_difference": -3.67, "mean_absolute_difference_as_percent_of_the_mean_size": 4.9, "mean_absolute_difference_in_changes_between_members_as_percent_of_their_mean_size": 7.5}, "LDA against r²SCAN+rVV10": {"on_each_member's_sign": {"agree": 3, "disagree": 0}, "on_each_pair's_order": {"agree": 3, "disagree": 0}, "mean_difference": -1.8, "mean_absolute_difference_as_percent_of_the_mean_size": 2.6, "mean_absolute_difference_in_changes_between_members_as_percent_of_their_mean_size": 20.8}, "HSE06 against r²SCAN+rVV10": {"on_each_member's_sign": {"agree": 3, "disagree": 0}, "on_each_pair's_order": {"agree": 3, "disagree": 0}, "mean_difference": -1.37, "mean_absolute_difference_as_percent_of_the_mean_size": 2.6, "mean_absolute_difference_in_changes_between_members_as_percent_of_their_mean_size": 16.5}}}, {"quantity": "the polarisation that reverses by the layered hexagonal structure, in μC/cm²", "methods_and_checks": ["DFT, from structures that the learned potential PET-MAD proposed. Each semilocal functional has its own relaxations, and any other method is a single point on those of r²SCAN+rVV10. A film is a bulk cell, strained from its own composition's stress-free wurtzite phase. The nearest checks against measurements follow, for r²SCAN+rVV10. The polarisation, against the remanent one of AlScN, AlBN, AlYN, AlGdN, GaScN and ZnMgO films: 7% off on 15 values (mark 10%); the changes are 37% off; 6 of 6 go the right way. This met our marks."], "members": [{"member": "n = 0 (Al48N48)", "r²SCAN+rVV10": 125.6, "r²SCAN": 125.4, "PBEsol": 124.0, "LDA": 126.0}, {"member": "n = 4 (Al40Ca4Si4N48)", "r²SCAN+rVV10": 123.5, "r²SCAN": 123.4, "PBEsol": 122.0, "LDA": 123.7}, {"member": "n = 8 (Al32Ca8Si8N48)", "r²SCAN+rVV10": 118.9, "r²SCAN": 118.7, "PBEsol": 117.5, "LDA": 119.1}], "agreement": {"margin": 0.3, "all methods": {"on_each_member's_sign": {"agree": 3, "disagree": 0}, "on_each_pair's_order": {"agree": 3, "disagree": 0}}, "r²SCAN against r²SCAN+rVV10": {"on_each_member's_sign": {"agree": 3, "disagree": 0}, "on_each_pair's_order": {"agree": 3, "disagree": 0}, "mean_difference": -0.167, "mean_absolute_difference_as_percent_of_the_mean_size": 0.1, "mean_absolute_difference_in_changes_between_members_as_percent_of_their_mean_size": 1.5}, "PBEsol against r²SCAN+rVV10": {"on_each_member's_sign": {"agree": 3, "disagree": 0}, "on_each_pair's_order": {"agree": 3, "disagree": 0}, "mean_difference": -1.5, "mean_absolute_difference_as_percent_of_the_mean_size": 1.2, "mean_absolute_difference_in_changes_between_members_as_percent_of_their_mean_size": 3.0}, "LDA against r²SCAN+rVV10": {"on_each_member's_sign": {"agree": 3, "disagree": 0}, "on_each_pair's_order": {"agree": 3, "disagree": 0}, "mean_difference": 0.267, "mean_absolute_difference_as_percent_of_the_mean_size": 0.2, "mean_absolute_difference_in_changes_between_members_as_percent_of_their_mean_size": 3.0}}}]}